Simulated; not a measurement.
{"formula": "Ga2O3", "space_group": "C2/m", "property": "a dopant's or impurity's charge states, levels and formation energy", "of": {"defect": "Ta on Ga's site", "site": ["Ga", "4i", 0.3413, 0, 0.1856]}, "series": ["Guests on Ga's site in Ga2O3 (C2/m)", "Ta on Ga's site in different crystals"], "results": {"r²SCAN": {"method": {"name": "r²SCAN supercell at one k-point, searched from several starting structures in PBEsol, corrected for its size, and set against HSE06's band edges, with the energies of the states that are stable or nearly so from a larger supercell of 160 atoms", "program": "VASP 6.6.1 for the supercells and the alignment of the band edges, and our DFT code for the host's permittivities, gap in HSE06 and competing phases, with our own scripts for the search, the relaxations and the size correction", "known_error": "As it's run here, against 33 measured levels of 4d and 5d metals on a site (21 in Si or Ge), this method was 0.18 eV off on average, or 14% of the gap (35% at worst), and mostly too high, where guessing mid-gap is 26% off. Any that it didn't find in the gap (5) count as at its edge. That passed our mark. The tests of the method as it's run here weren't blind: the calculation, and our rules for which values count, were refined after results on those cases had been seen, though nothing was fitted to them. Formation energies were checked only for 8 interstitial 3d metals in Si, and were 0.43 eV (16%) from measured ones on average, and mostly too low.", "formation_energies": "They are VASP's, all lowered by 0.13 eV, which is our DFT code's difference from it on single points at a charge of +2, each with its own elements. That is because VASP's PAW files here are lighter."}, "values": {"host_band_gap_in_HSE06_eV": 4.2, "stable_charges": [2, 1, 0], "further_charges_may_be_stable": true, "transition_levels": [{"charges": "+2/+1", "rests_on": "the carrier's orbital in the distorted cell without it, which avoids self-interaction", "above_valence_band_eV": 3.29, "below_conduction_band_eV": 0.91, "kind": "electron localised at the defect"}, {"charges": "+1/0", "above_valence_band_eV": null, "below_conduction_band_eV": null}], "formation_energy_with_fermi_level_at_valence_band_top_eV": {"+2": -5.63, "+1": -2.34, "0": null}, "formation_energy_with_fermi_level_in_mid_gap_eV": -1.43, "growth_for_these_energies": {"favours_the_defect": "most", "chemical_potentials_from_elements_at_0_K_eV": {"Ta": -2.49, "Ga": -0.17}, "in_equilibrium_with": ["solid GaO from our own calculations", "solid GaTaO₄ (structure by analogy)"]}, "unpaired_electrons": {"+2": 0, "+1": 1}, "capture_of_a_carrier": {"charge_before": 1, "captures": "hole", "zero_phonon_line_eV": 3.29, "relaxation_energy_eV": 0.96, "mean_phonon_energy_meV": 75, "huang_rhys_factor": 12.9, "classical_barrier_to_nonradiative_capture_eV": 1.4, "emission_peak_if_radiative_eV": 2.32, "emission_width_at_300_K_eV": 0.67}}, "bader_charges": {"method": "Bader's partition of r²SCAN's density in our DFT code, on VASP's structures and spins, in units of e. They are usually much smaller than formal charges.", "by_the_cell's_charge": {"+2": {"guest": 3.07, "atom_that_it_replaces": 2.03, "nearest_neighbours": [{"element": "O", "count": 6, "mean_charge": -1.3, "in_the_perfect_crystal": -1.33}]}}}, "second_code": {"method": "Our DFT code repeated the stable states in r²SCAN as single points on VASP's structures and spins, with its own PAW files and its own energies of the elements. It then searched each for a lower electronic state, with the spin free and the atoms held. The structures, the band edges, any change in a larger supercell and any hydrogen-like estimate are taken from the first calculation, so those aren't checked. For a localised carrier only the closed shell at its structure was repeated, since its energy is taken from that.", "levels_above_valence_band": {"(+2/+1)": {"VASP_eV": 3.29, "dft_eV": 3.33, "difference_as_percent_of_the_gap": 1.1}}, "formation_energy_from_the_elements_in_mid_gap": {"VASP_eV": -3.63, "dft_eV": -3.75, "difference_as_percent": -3.5}, "search_by_charge": {"+2": "It found no state more than 0.05 eV lower."}}}, "HSE06": {"method": {"name": "HSE06 supercell at one k-point, with the atoms relaxed from where r²SCAN left them after a search in PBEsol, and corrected for its size, with r²SCAN's changes of energy in a larger supercell of 160 atoms", "program": "Our DFT code, after the semilocal runs in VASP 6.6.1, with our own scripts for the search, the relaxations and the size correction", "known_error": "As it's run here, against 33 measured levels of 4d and 5d metals on a site (21 in Si or Ge), this method was 0.12 eV off on average, or 10% of the gap (32% at worst), and mostly too high, where guessing mid-gap is 26% off. Any that it didn't find in the gap (6) count as at its edge. That passed our mark. The tests of the method as it's run here weren't blind: the calculation, and our rules for which values count, were refined after results on those cases had been seen, though nothing was fitted to them."}, "values": {"host_band_gap_eV": 4.21, "stable_charges": [2, 1, 0], "further_charges_may_be_stable": true, "transition_levels": [{"charges": "+2/+1", "above_valence_band_eV": 3.82, "below_conduction_band_eV": 0.39}, {"charges": "+1/0", "above_valence_band_eV": null, "below_conduction_band_eV": null}], "capture_of_a_carrier": {"charge_before": 1, "captures": "hole", "zero_phonon_line_eV": 3.82, "relaxation_energy_eV": 1.03, "mean_phonon_energy_meV": 74, "huang_rhys_factor": 14.0, "classical_barrier_to_nonradiative_capture_eV": 1.89, "emission_peak_if_radiative_eV": 2.79, "emission_width_at_300_K_eV": 0.69}}}, "DD-RSH-CAM": {"method": {"name": "DD-RSH-CAM supercell at one k-point, with the atoms relaxed from where r²SCAN left them after a search in PBEsol, and corrected for its size, with r²SCAN's changes of energy in a larger supercell of 160 atoms", "program": "Our DFT code, after the semilocal runs in VASP 6.6.1, with our own scripts for the search, the relaxations and the size correction", "known_error": "As it's run here, against 31 measured levels of 4d and 5d metals on a site (21 in Si or Ge), this method was 0.17 eV off on average, or 13% of the gap (32% at worst), and mostly too high, where guessing mid-gap is 25% off. Any that it didn't find in the gap (6) count as at its edge. That passed our mark. It gave no value for 2 more. The tests of the method as it's run here weren't blind: the calculation, and our rules for which values count, were refined after results on those cases had been seen, though nothing was fitted to them."}, "values": {"host_band_gap_eV": 5.72, "stable_charges": [2, 1, 0], "further_charges_may_be_stable": true, "transition_levels": [{"charges": "+2/+1", "above_valence_band_eV": 4.79, "below_conduction_band_eV": 0.93}, {"charges": "+1/0", "above_valence_band_eV": null, "below_conduction_band_eV": null}], "capture_of_a_carrier": {"charge_before": 1, "captures": "hole", "zero_phonon_line_eV": 4.79, "relaxation_energy_eV": 1.15, "mean_phonon_energy_meV": 77, "huang_rhys_factor": 14.9, "classical_barrier_to_nonradiative_capture_eV": 2.87, "emission_peak_if_radiative_eV": 3.64, "emission_width_at_300_K_eV": 0.74}}}}, "agreement": "The functionals r²SCAN, HSE06 and DD-RSH-CAM agree that this defect can turn positive (a donor level), and that it is stable at a charge of +2, +1 and 0. A level counts here however deep it is, and needn't dope the crystal. Further charges may be stable in each. The one level that can be compared is (+2/+1): r²SCAN, HSE06 and DD-RSH-CAM put it 78%, 91% and 84% of the way up their gaps, and differ by 13% of the gap. Levels that aren't settled in r²SCAN, HSE06 and DD-RSH-CAM are left out of this comparison, and may differ more. These results aren't independent: the hybrids start from r²SCAN's structures and spins, or from each other's, and try no other charge, and r²SCAN takes HSE06's band edges.", "formation_energy_from_the_elements_in_mid_gap": {"about": "The guest comes from its element at 0 K, and any atom that it replaces returns to its own, so no compound limits their chemical potentials. The Fermi level is in the middle of HSE06's gap, and each method has its own lowest charge there. The elements have r²SCAN's structures and magnetic orders in each method, but for weak moments and moves worth under 0.05 eV, and any change that r²SCAN found in a larger supercell is added in each. Unless it's noted otherwise, the r²SCAN and rev-vdW-DF2 values are VASP's, shifted by our DFT code's difference from it on single points in r²SCAN. The HSE06 value comes from the same code and supercells as its levels, with no dispersion forces. The rev-vdW-DF2 value comes from single points in VASP on r²SCAN's structures and spins, at each charge within 0.5 eV of the lowest in r²SCAN. HSE06's and rev-vdW-DF2's formation energies haven't been checked against measurements. HSE06's value rests on elemental Ta, and a hybrid is poorly suited to a metal with partly filled d bands.", "r²SCAN": {"program": "VASP, shifted towards our DFT code", "charge": 2, "energy_eV": -3.75}, "HSE06": {"program": "our DFT code", "charge": 2, "energy_eV": -3.78, "by_charge_with_fermi_level_at_valence_band_top_eV": {"+2": -7.98, "+1": -4.16}}, "rev-vdW-DF2": {"program": "VASP, shifted towards our DFT code", "charge": 2, "energy_eV": -3.58}, "agreement": {"on_the_sign": "they agree", "spread_eV": 0.2, "spread_as_percent_of_the_mean_size": 5}}, "explaining_quantities": {"about": "These are for the first supercell, and the charges that came out stable, except those whose energy is only an estimate. Each functional relaxes from the last one's structure, and stops once it's predicted to gain under 8 meV more (16 in r²SCAN, after its first step), so distances may be a few hundredths of an Å off its own minimum, or still the last one's. One k-point can split bonds that should be equal, by as much as 6% for a soft centre in a narrow gap, and so a splitting of that size doesn't show a real distortion. A guest's move off its site may be false too. Orbitals are Kohn–Sham ones at the supercell's one k-point, which misses the band edges, and count from that functional's own valence-band top with no correction for the cell's charge, so they aren't transition levels. The nearest atoms needn't all be bonded.", "host_band_edges_on_r²SCAN's_structure_with_the_mean_potentials_aligned": {"r²SCAN": {"valence_band_top_eV": 0.0, "conduction_band_bottom_eV": 3.0}, "HSE06": {"valence_band_top_eV": -0.86, "conduction_band_bottom_eV": 3.34}}, "host_static_permittivity_in_r²SCAN_principal_values": [10.1, 10.5, 12.4], "r²SCAN": {"moments_and_shares": "within VASP's atomic spheres", "nearest_atoms_of_the_replaced_atom_Å": {"O": [1.94, 1.95, 1.95, 2.01, 2.07, 2.07]}, "by_charge": {"+2": {"nearest_atoms_Å": {"O": [1.93, 1.93, 1.96, 2.03, 2.08, 2.09]}, "guest_off_its_site_Å": 0.07, "largest_move_of_a_host_atom_Å": 0.13, "the_cell's_moment_μB": 0, "highest_filled_orbital": {"eV": -0.13, "percent_on_the_guest": 0}, "lowest_empty_orbital": {"eV": 3.64, "percent_on_the_guest": 67}}, "+1": {"nearest_atoms_Å": {"O": [1.96, 2.01, 2.01, 2.04, 2.14, 2.15]}, "guest_off_its_site_Å": 0.05, "largest_move_of_a_host_atom_Å": 0.1, "percent_of_the_trapped_carrier_on_the_guest": 79}}}, "HSE06": {"moments_and_shares": "Hirshfeld's and Voronoi's, in our DFT code", "nearest_atoms_of_the_replaced_atom_Å": {"O": [1.94, 1.94, 1.94, 2.01, 2.08, 2.08]}, "by_charge": {"+2": {"nearest_atoms_Å": {"O": [1.92, 1.92, 1.96, 2.01, 2.07, 2.07]}, "guest_off_its_site_Å": 0.05, "largest_move_of_a_host_atom_Å": 0.12, "the_cell's_moment_μB": 0, "highest_filled_orbital": {"eV": -0.13, "percent_on_the_guest": 0}, "lowest_empty_orbital": {"eV": 4.98, "percent_on_the_guest": 15}}, "+1": {"nearest_atoms_Å": {"O": [1.97, 2.01, 2.01, 2.04, 2.13, 2.13]}, "guest_off_its_site_Å": 0.03, "largest_move_of_a_host_atom_Å": 0.1, "the_cell's_moment_μB": 1, "moment_on_the_guest_μB": 0.74, "highest_filled_orbital": {"eV": 3.65, "percent_on_the_guest": 62}, "lowest_empty_orbital": {"eV": 5.09, "percent_on_the_guest": 1}}}}, "DD-RSH-CAM": {"moments_and_shares": "Hirshfeld's and Voronoi's, in our DFT code", "nearest_atoms_of_the_replaced_atom_Å": {"O": [1.94, 1.94, 1.94, 2.01, 2.08, 2.08]}, "by_charge": {"+2": {"nearest_atoms_Å": {"O": [1.91, 1.91, 1.96, 2.0, 2.07, 2.07]}, "guest_off_its_site_Å": 0.04, "largest_move_of_a_host_atom_Å": 0.12, "the_cell's_moment_μB": 0, "highest_filled_orbital": {"eV": -0.14, "percent_on_the_guest": 0}, "lowest_empty_orbital": {"eV": 6.55, "percent_on_the_guest": 6}}, "+1": {"nearest_atoms_Å": {"O": [1.97, 2.01, 2.01, 2.02, 2.14, 2.14]}, "guest_off_its_site_Å": 0.02, "largest_move_of_a_host_atom_Å": 0.09, "the_cell's_moment_μB": 1, "moment_on_the_guest_μB": 0.76, "highest_filled_orbital": {"eV": 3.86, "percent_on_the_guest": 64}, "lowest_empty_orbital": {"eV": 6.64, "percent_on_the_guest": 1}}}}}, "structure": {"host": {"relaxed_in": "r²SCAN", "relaxed_by": "our DFT code", "cell": {"a": 12.256, "b": 3.04, "c": 5.809, "beta": 103.81}, "sites": [["Ga", "4i", 0.0905, 0, 0.2948], ["Ga", "4i", 0.3413, 0, 0.1856], ["O", "4i", 0.1642, 0, 0.6091], ["O", "4i", 0.1733, 0, 0.0635], ["O", "4i", 0.4963, 0, 0.7562]], "starting_structure": "a measured one from the Crystallography Open Database"}, "defect_in_r²SCAN": {"supercell_vectors_Å": [[7.517, 1.52, -5.638], [-6.128, 7.599, -0.002], [4.74, 7.599, 5.643]], "the_16_nearest_atoms_from_the_guest_by_charge_Å": {"+2": [["O", -0.32, 1.52, 1.14], ["O", -0.32, -1.52, 1.14], ["O", 1.94, 0.0, 0.26], ["O", -1.91, 0.0, -0.7], ["O", 0.17, 1.48, -1.46], ["O", 0.18, -1.48, -1.46], ["Ga", 0.0, 3.14, -0.08], ["Ga", 0.0, -3.13, -0.1], ["Ga", -1.76, 1.55, -2.2], ["Ga", -1.76, -1.55, -2.21], ["O", 1.11, 0.0, 3.1], ["Ga", 0.14, -1.55, 2.98], ["Ga", 0.14, 1.55, 2.99], ["Ga", -3.33, 0.0, 0.57], ["Ga", 2.97, 1.57, 0.56], ["Ga", 2.98, -1.57, 0.57]], "+1": [["O", 1.94, 0.0, 0.3], ["O", -0.36, -1.6, 1.16], ["O", -0.36, 1.61, 1.15], ["O", -1.93, 0.0, -0.69], ["O", 0.15, -1.59, -1.43], ["O", 0.15, 1.6, -1.43], ["Ga", -0.02, -3.11, -0.05], ["Ga", -0.02, 3.13, -0.05], ["Ga", -1.77, -1.55, -2.15], ["Ga", -1.77, 1.56, -2.15], ["O", 1.07, 0.0, 3.15], ["Ga", 0.09, -1.54, 2.95], ["Ga", 0.09, 1.55, 2.95], ["Ga", -3.31, 0.0, 0.6], ["Ga", 2.94, 1.57, 0.59], ["Ga", 2.95, -1.56, 0.6]]}}}, "notes": {"on all the methods": ["Charges from +2 to 0 were calculated, in a supercell of 80 atoms whose images lie 9.5 Å apart. There, at one mean-value k-point, away from Γ, VASP relaxed 32 defect structures with PBEsol, and then, with r²SCAN, the best at each charge that the defect held. A relaxation stops, often at its first step in the second functional, once it is predicted to gain under 4 meV more in the first or 8 meV in the second (16 after its first step), and that gain is counted. One that runs out of steps may have up to 50 meV left. The size correction (after Kumagai and Oba) uses a static permittivity of 10.1 to 12.5 by axis. Of the structures in PBEsol, 4 began from random distortions on the reported site, at a charge of +2. Where PBEsol left other forms near the best there, the lowest few were relaxed in r²SCAN too. That stage found no clearly lower state that is counted. Each of two sites of Ga had its own search through the charges. The numbers here are for the site Ga2, on which the defect costs least in PBEsol at a charge of +2.", "The levels on the other site are only for information, and are from r²SCAN's energies in the first supercell, counted from HSE06's valence-band top. On Ga1 it costs 0.66 eV more in mid-gap, and has (+2/+1) at 3.46 eV; (+1/0) not settled. So a lower state on another site may have been missed.", "Only the nearest neighbours are listed, so longer bonds may be left out.", "An element's sites are numbered in the order in which the structure lists them.", "Every value leaves out spin–orbit coupling, which in r²SCAN hardly changes the host's gap. It is strong in the 5d shell of Ta, so any level or spin that involves that shell is less sure.", "The host was relaxed with its symmetry kept. On a coarser k-mesh that both codes took, VASP's gap with the supercell's PAW files differs from our DFT code's in HSE06 by −0.022 eV (−0.5%), and in DD-RSH-CAM by −0.020 eV (−0.4%).", "DD-RSH-CAM's share of exact exchange comes from the electronic permittivity in r²SCAN, and wasn't made self-consistent. Fitted to the screening in the random-phase approximation on r²SCAN's bands, its inverse range is 1.48 Å⁻¹.", "The search can still miss a lower structure. In 91 settled defects of a random sample, twelve further random starting structures at each charge that they held lowered the least energy at some Fermi level by over 0.1 eV in 11, in r²SCAN's first supercell. The median of those falls was 0.4 eV (17% of the gap), and the largest 1.9 eV. Counting unstable charges too, 27 of 424 states fell by over 0.1 eV. This record's values include no such further random structures.", "To scale any error here, 0.1 eV is 2.4% of this crystal's gap in HSE06. The tests and other runs of ours that the methods' notes cite mostly used earlier builds of the programs."], "on r²SCAN": ["Aligned by the mean electrostatic potential, HSE06's valence-band top lies 0.86 eV below r²SCAN's, and its conduction-band bottom 0.34 eV above r²SCAN's, whose gap is 3.00 eV with the supercell's settings. Unless it is said below, a deep level stays put while those edges move, so its depth changes by that edge's shift.", "With r²SCAN, VASP also relaxed the states that are stable or nearly so in a larger supercell, of 160 atoms whose images lie 12.2 Å apart, and corrected them likewise. That changed their energies by −0.01 eV at +2 and −0.02 eV at +1 with the electron trapped. The results include those changes, while the structures and the relaxation that follows a capture are the first cell's. Any other charge takes the change of the nearest one that was repeated without a trapped carrier. Counting from the valence-band top, the first cell alone gave (+2/+1) at 3.30 eV; (+1/0) not settled.", "At the level (+2/+1) the electron is localised on a single Ta (one with 6 O neighbours). Its energy is taken from the orbital that it fills, in the distorted cell with that orbital empty, since r²SCAN would spread it out, and moves with the conduction-band bottom from r²SCAN to HSE06. The level (+1/0) isn't given: a further electron may well be held like the one before it, but this method can't show how deeply. It isn't known whether the defect can turn negative.", "At a charge of +2, it has 6 O at 1.93 to 2.09 Å, where Ga had 6 O at 1.94 to 2.08 Å. At a charge of +1 the defect has the localised electron. 79% of its orbital is on one Ta. The Ta's 6 bonds to O, of 1.93 to 2.09 Å, lengthen by between 0.00 and 0.08 Å.", "At a charge of +1 the defect can capture a hole from the valence-band top, which frees 3.29 eV. The atoms then move, by 1.6 amu^½ Å in mass-weighted distance, and give 0.96 eV to phonons, so the emission peaks at 2.32 eV. Of that relaxation, 0.36 eV is the correction for the cell's size, mostly for the ions' polarisation beyond it. The motion and its forces are only those within the cell. By the forces that set off that motion, the phonons' mean energy is 75 meV, and so the Huang–Rhys factor is 13. That makes the band 0.63 eV wide at half its height in the cold, and 0.67 eV at 300 K. The two states' parabolas cross 1.4 eV up, which is the classical barrier to capture without light. Any error in HSE06's gap passes into these energies. Stiff modes rule the phonons' mean energy, so the Huang–Rhys factor is a lower bound. This isn't the light of a transition within Ta's own d or f shells, which wasn't calculated. The hole is taken from its band's edge, though by this method it first traps itself in this crystal, by 0.68 eV, which would lower the zero-phonon line by as much. In our tests of an earlier version of this method in GaN, emission peaks were 0.15 to 0.9 eV too low, or 4 to 26% of its gap.", "Where Ta has a partly filled d or f shell, its levels are less sure, since r²SCAN misplaces such a shell.", "These numbers aren't settled, and are only for information. With the Fermi level at the valence-band top, the formation energy came out at 1.82 eV or less at a charge of 0. A bound isn't a run's energy, but that of the next charge with a weakly bound carrier added.", "O₂ is taken as no richer than at 1000 K and 1 bar, and all else is at 0 K. With the Fermi level less than 2.81 eV above the valence-band top its energy is below zero, so it would form until it had pushed the Fermi level back.", "HSE06 often makes so wide a gap too narrow, by a few tenths of an eV or, in the widest, by over 2 eV, so levels may lie further from one edge or both than is given, and one just inside the true gap may be missed. The edges' error also passes into the formation energies of charged states, and of those with a shallow or localised carrier.", "The chemical potentials rest on energies at 0 K in r²SCAN, by our DFT code, of the elements, the host and any competing phases, each relaxed within its symmetry and searched for lower magnetic states in small cells. Those phases were picked from lists of known and predicted crystals by earlier calculations and learned potentials' estimates, so one may have been missed. Unmeasured cells that seem to be only the host with a little of the guest weren't counted.", "The potentials depend on a compound of which our lists have no measured structure. If it isn't really so stable, the defect would usually cost less."], "on HSE06": ["Our DFT code then relaxed the perfect cell and three of the defect's structures in HSE06, on the same lattice. The perfect cell's atoms moved by up to 0.02 Å, which gained 0.03 eV, and the defect's structures were given the same moves beforehand. The valence-band top and the gap of 4.21 eV are HSE06's by our DFT code for the crystal's own cell, whose atoms were relaxed likewise, but on a k-mesh and with its symmetry kept. That widened the gap by 0.01 eV.", "At each structure's end our DFT code searched for a lower electronic state, with the net spin free. The atoms were held in that search, so it can miss a state that is lower only once they have moved. For the states that count it found none more than 0.03 eV lower.", "With r²SCAN, VASP also relaxed the states that are stable or nearly so in a larger supercell, of 160 atoms whose images lie 12.2 Å apart, and corrected them likewise. That changed their energies by −0.01 eV at +2 and −0.02 eV at +1. HSE06 wasn't run in that cell, and its energies at those charges are given the same changes. Any other charge takes the change of the nearest one that was repeated without a trapped carrier. Where its own electron is spread and not trapped, that state takes the change of the one without it.", "As the Fermi level rises through the gap, the defect's charge goes from +2 to +1, then 0. (+2/+1) lies 3.82 eV above the valence-band top and 0.39 eV below the conduction-band bottom. (+1/0) isn't settled: at a charge of 0, a further electron may well be held like the one before it, but this method can't show by how much. It isn't known whether the defect can turn negative.", "Counting from the valence-band top, the study from r²SCAN's energies, in HSE06's gap of 4.20 eV on r²SCAN's structure, has (+2/+1) at 3.29 eV; (+1/0) not settled. That study's energy at a charge of +1 isn't plain r²SCAN's, whose self-interaction tends to spread a carrier. The trapped electron's energy is taken from its orbital, as calculated in the same structure without that carrier.", "At a charge of +2, it has 6 O at 1.92 to 2.07 Å, where Ga had 6 O at 1.94 to 2.08 Å. At a charge of +1, with one unpaired electron and 75% of the atoms' spin on one Ta, it has 6 O at 1.97 to 2.13 Å, where Ga had 6 O at 1.94 to 2.08 Å.", "The defect's own relaxation in HSE06 gained 0.03 eV at +2 and 0.01 eV at +1. With self-interaction taken out, the study in r²SCAN traps an electron 0.91 eV from the conduction-band bottom, at a charge of +1. Methods can differ by half an eV or more on such a carrier, even on one structure.", "At a charge of +1 the defect can capture a hole from the valence-band top, which frees 3.82 eV. The atoms then move, by 1.7 amu^½ Å in mass-weighted distance, and give 1.03 eV to phonons, so the emission peaks at 2.79 eV. Of that relaxation, 0.35 eV is the correction for the cell's size, mostly for the ions' polarisation beyond it. The motion and its forces are only those within the cell. By the forces that set off that motion, the phonons' mean energy is 74 meV, and so the Huang–Rhys factor is 14. That makes the band 0.65 eV wide at half its height in the cold, and 0.69 eV at 300 K. The two states' parabolas cross 1.9 eV up, which is the classical barrier to capture without light. Any error in HSE06's gap passes into these energies. Stiff modes rule the phonons' mean energy, so the Huang–Rhys factor is a lower bound. This isn't the light of a transition within Ta's own d or f shells, which wasn't calculated. This hybrid's light, as it's calculated here, wasn't checked against measurement.", "Where Ta has a partly filled d or f shell, its levels are less sure, since its starting structures and spins come from semilocal functionals, and a hybrid too can misplace such a shell.", "HSE06 often makes so wide a gap too narrow, by a few tenths of an eV or, in the widest, by over 2 eV, so levels may lie further from one edge or both than is given, and one just inside the true gap may be missed."], "on DD-RSH-CAM": ["Our DFT code then relaxed the perfect cell and three of the defect's structures in DD-RSH-CAM, on the same lattice. The perfect cell's atoms moved by up to 0.06 Å, which gained 0.18 eV, and the defect's structures were given the same moves beforehand. The valence-band top and the gap of 5.72 eV are DD-RSH-CAM's by our DFT code for the crystal's own cell, whose atoms were relaxed likewise, but on a k-mesh and with its symmetry kept. That widened the gap by 0.04 eV. DD-RSH-CAM's share of exact exchange falls from 100% at short range to 26% at long range, which is the inverse of the crystal's electronic permittivity, and is half way between at 0.3 Å.", "At each structure's end our DFT code searched for a lower electronic state, with the net spin free. The atoms were held in that search, so it can miss a state that is lower only once they have moved. For the states that count it found none more than 0.03 eV lower.", "With r²SCAN, VASP also relaxed the states that are stable or nearly so in a larger supercell, of 160 atoms whose images lie 12.2 Å apart, and corrected them likewise. That changed their energies by −0.01 eV at +2 and −0.02 eV at +1. DD-RSH-CAM wasn't run in that cell, and its energies at those charges are given the same changes. Any other charge takes the change of the nearest one that was repeated without a trapped carrier. Where its own electron is spread and not trapped, that state takes the change of the one without it.", "As the Fermi level rises through the gap, the defect's charge goes from +2 to +1, then 0. (+2/+1) lies 4.79 eV above the valence-band top and 0.93 eV below the conduction-band bottom. (+1/0) isn't settled: at a charge of 0, a further electron may well be held like the one before it, but this method can't show by how much. It isn't known whether the defect can turn negative.", "Counting from the valence-band top, the study from r²SCAN's energies, in HSE06's gap of 4.2 eV, has (+2/+1) at 3.29 eV; (+1/0) not settled. That puts (+2/+1) 0.91 eV below HSE06's conduction-band bottom. That study's energy at a charge of +1 isn't plain r²SCAN's, whose self-interaction tends to spread a carrier. The trapped electron's energy is taken from its orbital, as calculated in the same structure without that carrier.", "At a charge of +2, it has 6 O at 1.91 to 2.07 Å, where Ga had 6 O at 1.93 to 2.08 Å. At a charge of +1, with one unpaired electron and 77% of the atoms' spin on one Ta, it has 6 O at 1.97 to 2.14 Å, where Ga had 6 O at 1.93 to 2.08 Å.", "The defect's own relaxation in DD-RSH-CAM gained 0.06 eV at +2 and 0.03 eV at +1. With self-interaction taken out, the study in r²SCAN traps an electron 0.91 eV from the conduction-band bottom, at a charge of +1. Methods can differ by half an eV or more on such a carrier, even on one structure.", "At a charge of +1 the defect can capture a hole from the valence-band top, which frees 4.79 eV. The atoms then move, by 1.6 amu^½ Å in mass-weighted distance, and give 1.15 eV to phonons, so the emission peaks at 3.64 eV. Of that relaxation, 0.38 eV is the correction for the cell's size, mostly for the ions' polarisation beyond it. The motion and its forces are only those within the cell. By the forces that set off that motion, the phonons' mean energy is 77 meV, and so the Huang–Rhys factor is 15. That makes the band 0.70 eV wide at half its height in the cold, and 0.74 eV at 300 K. The two states' parabolas cross 2.9 eV up, which is the classical barrier to capture without light. Any error in DD-RSH-CAM's gap passes into these energies. Stiff modes rule the phonons' mean energy, so the Huang–Rhys factor is a lower bound. This isn't the light of a transition within Ta's own d or f shells, which wasn't calculated. This hybrid's light, as it's calculated here, wasn't checked against measurement.", "Where Ta has a partly filled d or f shell, its levels are less sure, since its starting structures and spins come from semilocal functionals, and a hybrid too can misplace such a shell.", "In our tests on oxides of Zn, Cd or main-group metals, DD-RSH-CAM's gap was usually wider than the measured one, in nine of them by 0.7 eV on average. So this gap may be too wide, and levels may lie nearer one edge or both than is given."]}, "run_times": ["HSE06 single point, with a search for lower states, in our DFT code (80 atoms): 228 s on 8 vCPUs (AMD EPYC).", "HSE06 relaxation, with a search for lower states, in our DFT code, 2 runs (80 atoms): 163 to 507 s each on 8 vCPUs (AMD EPYC).", "HSE06 band edges of the host in our DFT code (10 atoms): 18 s on 16 vCPUs (AMD EPYC).", "HSE06 relaxation of the host's own cell in our DFT code (10 atoms): 97 s on 8 vCPUs (Intel Xeon).", "HSE06 band edges of the host in our DFT code (10 atoms): 29 s on 8 vCPUs (AMD EPYC).", "HSE06 relaxation, with a search for lower states, in our DFT code (80 atoms): 23 s on one H200.", "HSE06 relaxation, with a search for lower states, in our DFT code (80 atoms): 28 s on one H100.", "DD-RSH-CAM single point, with a search for lower states, in our DFT code (80 atoms): 378 s on 8 vCPUs (AMD EPYC).", "DD-RSH-CAM relaxation, with a search for lower states, in our DFT code, 3 runs (80 atoms): 300 to 2,747 s each on 8 vCPUs (AMD EPYC).", "DD-RSH-CAM band edges of the host in our DFT code (10 atoms): 24 s on 16 vCPUs (AMD EPYC).", "DD-RSH-CAM relaxation of the host's own cell in our DFT code (10 atoms): 240 s on 8 vCPUs (Intel Xeon).", "DD-RSH-CAM band edges of the host in our DFT code (10 atoms): 210 s on 8 vCPUs (Intel Xeon).", "DD-RSH-CAM relaxation, with a search for lower states, in our DFT code (80 atoms): 30 s on one H100.", "HSE06 single point, with a search for lower states, in our DFT code (80 atoms): 10 s on one H200.", "DD-RSH-CAM single point, with a search for lower states, in our DFT code (80 atoms): 14 s on one H100.", "HSE06 single point of a reference in our DFT code, 2 runs (1 to 4 atoms): 27 to 37 s each on 8 vCPUs (AMD EPYC).", "r²SCAN single point, with a search for lower states, in our DFT code, 3 runs (80 atoms): 55 to 69 s each on 8 vCPUs (AMD EPYC, Intel Xeon).", "r²SCAN single point of a reference in our DFT code, 2 runs (1 to 4 atoms): 4 s each on 8 vCPUs (AMD EPYC)."]}